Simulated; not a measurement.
{"formula": "YZrRuIr", "space_group": "F-43m", "property": "orbital make-up of the electronic states", "method": {"name": "r²SCAN, with Löwdin's projections of the states", "program": "our DFT code", "known_error": "In our tests on 61 crystals, our DFT code and VASP agreed within 0.05 eV on a centre and 1 point on a share nine times in ten, but another choice of orbitals often changes a share by 10 to 60% of itself, and typically moves a centre by 0.1 eV, or by 0.3 for an early metal's d and 0.7 for a metal's p."}, "notes": ["Our DFT code projects the states on free atoms' orbitals, made orthogonal by Löwdin's method, and our own script averages over energy, so counts and shares are approximate.", "A shell's centre is the mean energy of the middle 80% of its filled states, over all its element's atoms, and its marks are the means around their 10% and 90% points. Its count includes its share of the bonds, so a formally empty shell has one too.", "Energies are from the Fermi level, and states are counted down to −12 eV, or −17 for Y 4d and Zr 4d. A shell may have gaps between its marks, so its centre is a mean and needn't be a level. Weight in a distant band can pull a mark far out, and the centre too.", "Densities of states are of both spins, and are converged to about 5%, except beside narrow peaks and in dips. Those at the Fermi level are averaged over about 0.1 eV, so beside a steep edge they take in its tail.", "The rest of the states lies in shells that aren't named, such as most elements' outer s, or in no orbital, as between the atoms. Most metals' empty p shells aren't projected on, so their neighbours' counts and shares take in part of that weight.", "The d shell of Y is wide enough to take in part of the neighbours' states, so its weight in the filled states and at the Fermi level can be too high.", "These states are calculated without spin–orbit coupling, which would split Ir 5d."], "structure": {"cell": {"a": 6.669}, "sites": [["Y", "4a", 0, 0, 0], ["Zr", "4b", 0.5, 0.5, 0.5], ["Ru", "4c", 0.25, 0.25, 0.25], ["Ir", "4d", 0.75, 0.75, 0.75]], "relaxed_in": "r²SCAN", "starting_structure": "a calculated one from the Alexandria database"}, "values": {"filled_shells": {"Y 4d": {"electrons_per_atom": 2.2, "centre_eV": -3.07, "lower_mark_eV": -4.8, "upper_mark_eV": -1.2}, "Zr 4d": {"electrons_per_atom": 2.8, "centre_eV": -2.96, "lower_mark_eV": -4.6, "upper_mark_eV": -1.0}, "Ru 4d": {"electrons_per_atom": 7.4, "centre_eV": -2.39, "lower_mark_eV": -4.0, "upper_mark_eV": -1.4}, "Ir 5d": {"electrons_per_atom": 8.0, "centre_eV": -3.29, "lower_mark_eV": -4.3, "upper_mark_eV": -1.8}}, "states_at_the_fermi_level_per_eV_per_atom": 0.32, "mean_states_per_eV_per_atom_in_ranges_from_the_fermi_level": {"−1.5 to 0 eV": 0.41, "−0.3 to 0 eV": 0.24, "0 to 0.3 eV": 0.47, "0 to 1.5 eV": 0.87}, "shares_at_the_fermi_level_percent": {"Ru 4d": 32, "Zr 4d": 23, "Ir 5d": 23, "Y 4d": 10, "the rest": 11}, "states_at_the_fermi_level_per_eV_per_atom_of_its_element": {"Y 4d": 0.13, "Zr 4d": 0.3, "Ru 4d": 0.41, "Ir 5d": 0.29}}, "ground_state": {"method": "r²SCAN", "program": "our DFT code", "energy_above_hull_meV_per_atom": 77, "magnetic_order": "none"}, "notes_on_the_results": {"notes": ["Within 1.5 eV of the Fermi level the density of states, per eV and atom and averaged over about 0.1 eV, is highest (1.17) at the lower end of that range. Within 1.5 eV of the Fermi level it is lowest (0.20) at −0.25 eV."]}, "run_times": {"this_property": ["Our DFT code, r²SCAN single point with density of states (4 atoms, 9×9×9 k-mesh, 17×17×17 k-mesh for the density of states): 27 s on 4 vCPUs (Intel Xeon)."]}}